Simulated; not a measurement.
{"material": "amorphous Si₀.₈Nd₀.₂O₁.₉ on GaN", "family": "amorphous insulators on GaN and silicon carbide", "design": {"channel": "GaN", "host": "Si", "guest": "Nd", "share": 0.2, "nitrogen": 0}, "what": "one periodic stack of amorphous Si₀.₈Nd₀.₂O₁.₉ and GaN(0001), with two interfaces", "formula": "Ga120Nd8H18N120O85Si32", "method": "Quenched from the melt with the learned potential PET-MAD, and partly relaxed in r²SCAN (our DFT code) with the channel's inner planes held. The barriers use this stack's line-up, HSE06 edges for the channel, and dielectric-dependent PBE0 edges for the vibrating glass. The channel is two mirrored halves, whose backs are capped with hydrogen and face each other across a gap.", "check_against_measurements": {"summary": "Barriers for holes were compared with 18 photoemission values from three groups, mostly of simple oxides on GaN. A change of insulator within one group's values was 0.63 eV off, against 1.03 eV for predicting no change, but among the metal oxides alone it was hardly better than predicting no change. Barriers for electrons failed the same check (1.6 eV off, no better than no change), and oxynitrides, the interface's own dipole and the other properties are unchecked.", "properties": {"barrier for holes": {"bar": "missed, with an error in a change of 0.63 eV, where 0.5 was allowed and predicting no change gives 1.03", "least_change_taken_as_resolved": "0.65 eV"}}, "failed": {"barrier for electrons": "an error in a change of 1.63 eV, against a bar of 0.50 and 1.60 for predicting no change"}}, "known_limit": "Against 12 measured cases on GaN and SiC, ten of this method's conduction edges were within about 0.8 eV, as often high as low. MgO's was about 3 eV too low, and that of an oxide of Al and Ti 1.5 eV too high. So a change in the barrier for electrons between insulators was no better than predicting none. Where our DFT code holds a lanthanide's 4f shell in the core, it uses pslibrary's PAW files with an added f projector. That projector was set by agreement with VASP, so a repeat in VASP isn't wholly independent.", "caveats": ["The learned potential treated Nd as La. DFT has Nd with its 4f shell in the core, so the edges leave out any 4f levels.", "By our own rule, a cell is partly crystallised if its cations' strongest Bragg peak is over half a perfect crystal's. Glassy ones have 0.15 to 0.4 of it, and some lie between.", "The hybrid's gaps of these glasses can miss those of real films by about 2 eV either way. Silica's is 9.9 eV against a measured 8.9 (Afanas'ev and Stesmans, 2000), and MgO's barriers on GaN are 2.3 eV for holes and 0.1 for electrons, against a measured 1.2 and 2.8 (Supardan and colleagues, 2019)."], "against_photoemission": "This very pair wasn't compared. In the check's SiO₂ on GaN, the barrier for holes is within 0.1 eV of the median of 2 series of measurements (whose values span 1.2 eV). This design may miss by another amount.", "quench_ps": 13.8, "partly_crystallised": false, "strongest_bragg_peak_of_the_cations": 0.216, "barriers_ev": {"electrons": 3.161, "holes": 1.629}, "r2scan_gap_at_one_k_point_ev": 2.095, "largest_force_left_ev_angstrom": 0.469, "structure_from_learned_potential": {"lattice_angstrom": [[9.567, 5.524, 0.0], [-9.567, 5.524, 0.0], [0.0, 0.0, 47.075]], "sites_fractional": [["Ga", 0.983, 0.4828, 0.5978], ["Ga", 0.1604, 0.8283, 0.5951], ["Ga", 0.9938, 0.9978, 0.5975], ["Ga", 0.1614, 0.3266, 0.5894], ["Ga", 0.3225, 0.6652, 0.5989], ["Ga", 0.3302, 0.1629, 0.595], ["Ga", 0.4927, 0.5003, 0.5964], ["Ga", 0.6657, 0.8294, 0.5975], ["Ga", 0.5148, 0.0022, 0.5947], ["Ga", 0.6549, 0.328, 0.5974], ["Ga", 0.8234, 0.659, 0.5956], ["Ga", 0.8103, 0.1485, 0.5942], ["N", 0.1515, 0.6534, 0.5833], ["N", 0.337, 0.9959, 0.5834], ["N", 0.1626, 0.1606, 0.5816], ["N", 0.3233, 0.4997, 0.5825], ["N", 0.4943, 0.8244, 0.5835], ["N", 0.4944, 0.3347, 0.5825], ["N", 0.6583, 0.6611, 0.5813], ["N", 0.83, 0.9949, 0.5816], ["N", 0.6629, 0.1746, 0.5792], ["N", 0.8248, 0.4913, 0.5831], ["N", 0.9931, 0.831, 0.5831], ["N", 0.9887, 0.3196, 0.5836], ["Ga", 0.1648, 0.6643, 0.5416], ["Ga", 0.3345, 0.9995, 0.5413], ["Ga", 0.166, 0.1642, 0.54], ["Ga", 0.3343, 0.5022, 0.5406], ["Ga", 0.4997, 0.8314, 0.5416], ["Ga", 0.5005, 0.3344, 0.5412], ["Ga", 0.6657, 0.6663, 0.5409], ["Ga", 0.833, 0.9986, 0.5408], ["Ga", 0.666, 0.1683, 0.5393], ["Ga", 0.8319, 0.4985, 0.5415], ["Ga", 0.9985, 0.833, 0.5414], ["Ga", 0.9971, 0.3321, 0.5406], ["N", 0.0, 0.5, 0.5272], ["N", 0.1667, 0.8333, 0.5272], ["N", 0.0, 0.0, 0.5272], ["N", 0.1667, 0.3333, 0.5272], ["N", 0.3333, 0.6667, 0.5272], ["N", 0.3333, 0.1667, 0.5272], ["N", 0.5, 0.5, 0.5272], ["N", 0.6667, 0.8333, 0.5272], ["N", 0.5, 0.0, 0.5272], ["N", 0.6667, 0.3333, 0.5272], ["N", 0.8333, 0.6667, 0.5272], ["N", 0.8333, 0.1667, 0.5272], ["Ga", 0.0, 0.5, 0.4857], ["Ga", 0.1667, 0.8333, 0.4857], ["Ga", 0.0, 0.0, 0.4857], ["Ga", 0.1667, 0.3333, 0.4857], ["Ga", 0.3333, 0.6667, 0.4857], ["Ga", 0.3333, 0.1667, 0.4857], ["Ga", 0.5, 0.5, 0.4857], ["Ga", 0.6667, 0.8333, 0.4857], ["Ga", 0.5, 0.0, 0.4857], ["Ga", 0.6667, 0.3333, 0.4857], ["Ga", 0.8333, 0.6667, 0.4857], ["Ga", 0.8333, 0.1667, 0.4857], ["N", 0.1667, 0.6667, 0.4721], ["N", 0.3333, 1.0, 0.4721], ["N", 0.1667, 0.1667, 0.4721], ["N", 0.3333, 0.5, 0.4721], ["N", 0.5, 0.8333, 0.4721], ["N", 0.5, 0.3333, 0.4721], ["N", 0.6667, 0.6667, 0.4721], ["N", 0.8333, 1.0, 0.4721], ["N", 0.6667, 0.1667, 0.4721], ["N", 0.8333, 0.5, 0.4721], ["N", 0.0, 0.8333, 0.4721], ["N", 1.0, 0.3333, 0.4721], ["Ga", 0.1667, 0.6667, 0.4305], ["Ga", 0.3333, 1.0, 0.4305], ["Ga", 0.1667, 0.1667, 0.4305], ["Ga", 0.3333, 0.5, 0.4305], ["Ga", 0.5, 0.8333, 0.4305], ["Ga", 0.5, 0.3333, 0.4305], ["Ga", 0.6667, 0.6667, 0.4305], ["Ga", 0.8333, 1.0, 0.4305], ["Ga", 0.6667, 0.1667, 0.4305], ["Ga", 0.8333, 0.5, 0.4305], ["Ga", 0.0, 0.8333, 0.4305], ["Ga", 1.0, 0.3333, 0.4305], ["N", 0.0, 0.5, 0.4169], ["N", 0.1667, 0.8333, 0.4169], ["N", 0.0, 0.0, 0.4169], ["N", 0.1667, 0.3333, 0.4169], ["N", 0.3333, 0.6667, 0.4169], ["N", 0.3333, 0.1667, 0.4169], ["N", 0.5, 0.5, 0.4169], ["N", 0.6667, 0.8333, 0.4169], ["N", 0.5, 0.0, 0.4169], ["N", 0.6667, 0.3333, 0.4169], ["N", 0.8333, 0.6667, 0.4169], ["N", 0.8333, 0.1667, 0.4169], ["Ga", 0.0, 0.5, 0.3753], ["Ga", 0.1667, 0.8333, 0.3753], ["Ga", 0.0, 0.0, 0.3753], ["Ga", 0.1667, 0.3333, 0.3753], ["Ga", 0.3333, 0.6667, 0.3753], ["Ga", 0.3333, 0.1667, 0.3753], ["Ga", 0.5, 0.5, 0.3753], ["Ga", 0.6667, 0.8333, 0.3753], ["Ga", 0.5, 0.0, 0.3753], ["Ga", 0.6667, 0.3333, 0.3753], ["Ga", 0.8333, 0.6667, 0.3753], ["Ga", 0.8333, 0.1667, 0.3753], ["N", 0.1667, 0.6667, 0.3617], ["N", 0.3333, 1.0, 0.3617], ["N", 0.1667, 0.1667, 0.3617], ["N", 0.3333, 0.5, 0.3617], ["N", 0.5, 0.8333, 0.3617], ["N", 0.5, 0.3333, 0.3617], ["N", 0.6667, 0.6667, 0.3617], ["N", 0.8333, 1.0, 0.3617], ["N", 0.6667, 0.1667, 0.3617], ["N", 0.8333, 0.5, 0.3617], ["N", 0.0, 0.8333, 0.3617], ["N", 1.0, 0.3333, 0.3617], ["H", 0.3333, 1.0, 0.3401], ["H", 0.1667, 0.1667, 0.3401], ["H", 0.3333, 0.5, 0.3401], ["H", 0.5, 0.8333, 0.3401], ["H", 0.6667, 0.6667, 0.3401], ["H", 0.6667, 0.1667, 0.3401], ["H", 0.8333, 0.5, 0.3401], ["H", 0.0, 0.8333, 0.3401], ["H", 1.0, 0.3333, 0.3401], ["Ga", 0.9943, 0.4883, 0.0034], ["Ga", 0.1686, 0.8264, 0.0026], ["Ga", 0.0077, 0.9978, 0.0004], ["Ga", 0.171, 0.3324, 0.0033], ["Ga", 0.3361, 0.6653, 0.999], ["Ga", 0.3352, 0.1634, 0.0025], ["Ga", 0.4985, 0.4949, 0.9972], ["Ga", 0.6775, 0.8327, 0.9981], ["Ga", 0.503, 0.998, 0.0002], ["Ga", 0.6684, 0.332, 0.9989], ["Ga", 0.8418, 0.6622, 0.9965], ["Ga", 0.8355, 0.1615, 0.0034], ["N", 0.165, 0.6553, 0.0144], ["N", 0.3376, 0.9993, 0.0146], ["N", 0.1712, 0.1656, 0.0148], ["N", 0.339, 0.4992, 0.0138], ["N", 0.5076, 0.8325, 0.0124], ["N", 0.5013, 0.3317, 0.0132], ["N", 0.6697, 0.6608, 0.0103], ["N", 0.8401, 0.9976, 0.0143], ["N", 0.6712, 0.1677, 0.0136], ["N", 0.8305, 0.495, 0.0144], ["N", 0.0023, 0.8295, 0.0136], ["N", 0.0017, 0.325, 0.0165], ["Ga", 0.1669, 0.6647, 0.0556], ["Ga", 0.3344, 0.0003, 0.0558], ["Ga", 0.167, 0.1663, 0.0559], ["Ga", 0.3352, 0.5007, 0.055], ["Ga", 0.5015, 0.8331, 0.0544], ["Ga", 0.5007, 0.3342, 0.0548], ["Ga", 0.6672, 0.6653, 0.0534], ["Ga", 0.834, 0.9991, 0.0556], ["Ga", 0.6671, 0.1678, 0.0552], ["Ga", 0.8321, 0.4997, 0.0552], ["Ga", 0.9994, 0.832, 0.055], ["Ga", 0.0002, 0.3324, 0.0568], ["N", 0.0, 0.5, 0.0688], ["N", 0.1667, 0.8333, 0.0688], ["N", 0.0, 0.0, 0.0688], ["N", 0.1667, 0.3333, 0.0688], ["N", 0.3333, 0.6667, 0.0688], ["N", 0.3333, 0.1667, 0.0688], ["N", 0.5, 0.5, 0.0688], ["N", 0.6667, 0.8333, 0.0688], ["N", 0.5, 0.0, 0.0688], ["N", 0.6667, 0.3333, 0.0688], ["N", 0.8333, 0.6667, 0.0688], ["N", 0.8333, 0.1667, 0.0688], ["Ga", 0.0, 0.5, 0.1103], ["Ga", 0.1667, 0.8333, 0.1103], ["Ga", 0.0, 0.0, 0.1103], ["Ga", 0.1667, 0.3333, 0.1103], ["Ga", 0.3333, 0.6667, 0.1103], ["Ga", 0.3333, 0.1667, 0.1103], ["Ga", 0.5, 0.5, 0.1103], ["Ga", 0.6667, 0.8333, 0.1103], ["Ga", 0.5, 0.0, 0.1103], ["Ga", 0.6667, 0.3333, 0.1103], ["Ga", 0.8333, 0.6667, 0.1103], ["Ga", 0.8333, 0.1667, 0.1103], ["N", 0.1667, 0.6667, 0.1239], ["N", 0.3333, 1.0, 0.1239], ["N", 0.1667, 0.1667, 0.1239], ["N", 0.3333, 0.5, 0.1239], ["N", 0.5, 0.8333, 0.1239], ["N", 0.5, 0.3333, 0.1239], ["N", 0.6667, 0.6667, 0.1239], ["N", 0.8333, 1.0, 0.1239], ["N", 0.6667, 0.1667, 0.1239], ["N", 0.8333, 0.5, 0.1239], ["N", 0.0, 0.8333, 0.1239], ["N", 1.0, 0.3333, 0.1239], ["Ga", 0.1667, 0.6667, 0.1655], ["Ga", 0.3333, 1.0, 0.1655], ["Ga", 0.1667, 0.1667, 0.1655], ["Ga", 0.3333, 0.5, 0.1655], ["Ga", 0.5, 0.8333, 0.1655], ["Ga", 0.5, 0.3333, 0.1655], ["Ga", 0.6667, 0.6667, 0.1655], ["Ga", 0.8333, 1.0, 0.1655], ["Ga", 0.6667, 0.1667, 0.1655], ["Ga", 0.8333, 0.5, 0.1655], ["Ga", 0.0, 0.8333, 0.1655], ["Ga", 1.0, 0.3333, 0.1655], ["N", 0.0, 0.5, 0.1791], ["N", 0.1667, 0.8333, 0.1791], ["N", 0.0, 0.0, 0.1791], ["N", 0.1667, 0.3333, 0.1791], ["N", 0.3333, 0.6667, 0.1791], ["N", 0.3333, 0.1667, 0.1791], ["N", 0.5, 0.5, 0.1791], ["N", 0.6667, 0.8333, 0.1791], ["N", 0.5, 0.0, 0.1791], ["N", 0.6667, 0.3333, 0.1791], ["N", 0.8333, 0.6667, 0.1791], ["N", 0.8333, 0.1667, 0.1791], ["Ga", 0.0, 0.5, 0.2207], ["Ga", 0.1667, 0.8333, 0.2207], ["Ga", 0.0, 0.0, 0.2207], ["Ga", 0.1667, 0.3333, 0.2207], ["Ga", 0.3333, 0.6667, 0.2207], ["Ga", 0.3333, 0.1667, 0.2207], ["Ga", 0.5, 0.5, 0.2207], ["Ga", 0.6667, 0.8333, 0.2207], ["Ga", 0.5, 0.0, 0.2207], ["Ga", 0.6667, 0.3333, 0.2207], ["Ga", 0.8333, 0.6667, 0.2207], ["Ga", 0.8333, 0.1667, 0.2207], ["N", 0.1667, 0.6667, 0.2343], ["N", 0.3333, 1.0, 0.2343], ["N", 0.1667, 0.1667, 0.2343], ["N", 0.3333, 0.5, 0.2343], ["N", 0.5, 0.8333, 0.2343], ["N", 0.5, 0.3333, 0.2343], ["N", 0.6667, 0.6667, 0.2343], ["N", 0.8333, 1.0, 0.2343], ["N", 0.6667, 0.1667, 0.2343], ["N", 0.8333, 0.5, 0.2343], ["N", 0.0, 0.8333, 0.2343], ["N", 1.0, 0.3333, 0.2343], ["H", 0.3333, 1.0, 0.2559], ["H", 0.1667, 0.1667, 0.2559], ["H", 0.3333, 0.5, 0.2559], ["H", 0.5, 0.8333, 0.2559], ["H", 0.6667, 0.6667, 0.2559], ["H", 0.6667, 0.1667, 0.2559], ["H", 0.8333, 0.5, 0.2559], ["H", 0.0, 0.8333, 0.2559], ["H", 1.0, 0.3333, 0.2559], ["Si", 0.756, 0.7195, 0.6521], ["O", 0.6582, 0.0807, 0.7766], ["O", 0.1797, 0.161, 0.9152], ["O", 0.0792, 0.7488, 0.7436], ["Si", 0.2805, 0.988, 0.6889], ["O", 0.5385, 0.2171, 0.7525], ["O", 0.0953, 0.5628, 0.7768], ["O", 0.8739, 0.1415, 0.9581], ["O", 0.471, 0.6108, 0.8311], ["O", 0.0512, 0.2236, 0.8757], ["O", 0.201, 0.944, 0.9259], ["Nd", 0.6865, 0.1217, 0.6661], ["O", 0.9127, 0.6226, 0.7887], ["O", 0.9331, 0.3957, 0.9682], ["Si", 0.2438, 0.8285, 0.9357], ["O", 0.6677, 0.9615, 0.9233], ["Nd", 0.2714, 0.0636, 0.8133], ["O", 0.4488, 0.51, 0.6332], ["Si", 0.2061, 0.7439, 0.6533], ["O", 0.2472, 0.8259, 0.9689], ["O", 0.2592, 0.9922, 0.723], ["O", 0.8374, 0.7594, 0.8728], ["O", 0.4303, 0.6786, 0.8847], ["Nd", 0.83, 0.9691, 0.7829], ["O", 0.024, 0.1162, 0.8084], ["Si", 0.4924, 0.3198, 0.9458], ["O", 0.9656, 0.365, 0.6924], ["O", 0.9014, 0.8194, 0.6687], ["O", 0.1211, 0.3457, 0.7746], ["O", 0.0705, 0.0177, 0.9636], ["Si", 0.4812, 0.5046, 0.6662], ["O", 0.5446, 0.8446, 0.8043], ["Si", 0.824, 0.6856, 0.8054], ["O", 0.4277, 0.4607, 0.7389], ["Si", 0.4079, 0.6893, 0.8116], ["Si", 0.1201, 0.9139, 0.7427], ["O", 0.2262, 0.5226, 0.7322], ["O", 0.0672, 0.6143, 0.6676], ["O", 0.7371, 0.8995, 0.7269], ["Si", 0.1932, 0.0707, 0.9413], ["O", 0.9308, 0.8372, 0.8212], ["O", 0.7188, 0.8177, 0.6331], ["O", 0.523, 0.2529, 0.8123], ["Si", 0.8073, 0.9878, 0.9392], ["O", 0.0816, 0.7752, 0.8533], ["O", 0.6029, 0.0779, 0.831], ["Si", 0.1439, 0.272, 0.8019], ["O", 0.4002, 0.8825, 0.9216], ["O", 0.7223, 0.7022, 0.7846], ["O", 0.2789, 0.8451, 0.6808], ["Si", 0.9078, 0.9992, 0.721], ["O", 0.3845, 0.958, 0.7958], ["Nd", 0.004, 0.5282, 0.8316], ["O", 0.029, 0.3724, 0.9211], ["O", 0.4782, 0.2873, 0.9118], ["Si", 0.7395, 0.5909, 0.8667], ["O", 0.598, 0.2577, 0.6354], ["Si", 0.3777, 0.5483, 0.7198], ["Si", 0.9423, 0.4588, 0.6665], ["Si", 0.5389, 0.9914, 0.8014], ["O", 0.7548, 0.5748, 0.8318], ["O", 0.4774, 0.7148, 0.7241], ["O", 0.5531, 0.0411, 0.9633], ["O", 0.1606, 0.0147, 0.676], ["Si", 0.9964, 0.3079, 0.952], ["O", 0.8895, 0.4795, 0.7401], ["Si", 0.9812, 0.8426, 0.8551], ["O", 0.1563, 0.6876, 0.9174], ["O", 0.9136, 0.0108, 0.9132], ["O", 0.6657, 0.0413, 0.6225], ["O", 0.3571, 0.6485, 0.9615], ["Si", 0.4596, 0.2332, 0.6534], ["O", 0.9457, 0.1051, 0.747], ["Si", 0.5842, 0.8707, 0.7145], ["O", 0.0114, 0.0496, 0.6348], ["Si", 0.6378, 0.2439, 0.8322], ["O", 0.8934, 0.645, 0.961], ["O", 0.1446, 0.3335, 0.9644], ["O", 0.9802, 0.9046, 0.7286], ["O", 0.1438, 0.9769, 0.7739], ["O", 0.7646, 0.8672, 0.9624], ["O", 0.3637, 0.5081, 0.6865], ["Nd", 0.3028, 0.8063, 0.8723], ["O", 0.3455, 0.5961, 0.7833], ["Nd", 0.2936, 0.5188, 0.9261], ["O", 0.4367, 0.1099, 0.677], ["O", 0.134, 0.3712, 0.8277], ["Nd", 0.5157, 0.3954, 0.7734], ["O", 0.3279, 0.1801, 0.6331], ["O", 0.0626, 0.9989, 0.8684], ["O", 0.4829, 0.3613, 0.6731], ["Si", 0.15, 0.3771, 0.8621], ["O", 0.7423, 0.2182, 0.7238], ["O", 0.5353, 0.9744, 0.7302], ["Si", 0.6088, 0.1253, 0.746], ["O", 0.2889, 0.7011, 0.8288], ["O", 0.8001, 0.3416, 0.8245], ["Nd", 0.9072, 0.5208, 0.9266], ["Si", 0.9935, 0.6079, 0.7604], ["O", 0.3448, 0.1735, 0.9592], ["O", 0.5924, 0.138, 0.91], ["Si", 0.8497, 0.3756, 0.7131], ["Si", 0.0486, 0.097, 0.8928], ["O", 0.6092, 0.2787, 0.8644], ["O", 0.6334, 0.6334, 0.6754], ["O", 0.1141, 0.4958, 0.871], ["O", 0.5813, 0.5505, 0.8745], ["O", 0.3729, 0.0519, 0.8743], ["Si", 0.0088, 0.9853, 0.6654], ["O", 0.7975, 0.4284, 0.685], ["O", 0.8132, 0.5203, 0.883], ["O", 0.6344, 0.3385, 0.9597], ["O", 0.2965, 0.2842, 0.8005], ["O", 0.7802, 0.6112, 0.6328], ["Si", 0.2005, 0.5069, 0.7656], ["Si", 0.5555, 0.0084, 0.9308], ["O", 0.6002, 0.9111, 0.6819], ["O", 0.1564, 0.8282, 0.6332], ["O", 0.3106, 0.4203, 0.8709], ["O", 0.4667, 0.4461, 0.9567], ["Si", 0.5036, 0.184, 0.8892], ["Si", 0.4534, 0.5734, 0.8648], ["O", 0.2995, 0.6913, 0.6368], ["O", 0.9484, 0.0571, 0.6888], ["O", 0.9165, 0.3941, 0.635]]}, "structure_after_r2scan": {"lattice_angstrom": [[9.567, 5.524, 0.0], [-9.567, 5.524, 0.0], [0.0, 0.0, 47.075]], "sites_fractional": [["Ga", 0.9892, 0.4887, 0.5985], ["Ga", 0.1652, 0.8342, 0.5949], ["Ga", 0.997, 0.0024, 0.5976], ["Ga", 0.1637, 0.3287, 0.5904], ["Ga", 0.3284, 0.6711, 0.5989], ["Ga", 0.3345, 0.1684, 0.5951], ["Ga", 0.4959, 0.5047, 0.5967], ["Ga", 0.6719, 0.8326, 0.5974], ["Ga", 0.5199, 0.0078, 0.5954], ["Ga", 0.6594, 0.334, 0.5958], ["Ga", 0.8293, 0.6644, 0.596], ["Ga", 0.8134, 0.1536, 0.5945], ["N", 0.1564, 0.6586, 0.5835], ["N", 0.3419, 0.0019, 0.5834], ["N", 0.1666, 0.1645, 0.5814], ["N", 0.326, 0.5028, 0.5831], ["N", 0.5011, 0.8307, 0.5839], ["N", 0.498, 0.3401, 0.582], ["N", 0.6631, 0.664, 0.5815], ["N", 0.8334, 0.0004, 0.5815], ["N", 0.6656, 0.1781, 0.5788], ["N", 0.831, 0.4968, 0.5833], ["N", 0.9975, 0.8359, 0.583], ["N", 0.9918, 0.3242, 0.584], ["Ga", 0.1651, 0.6648, 0.5418], ["Ga", 0.3356, 0.0006, 0.5415], ["Ga", 0.1664, 0.1648, 0.5402], ["Ga", 0.3342, 0.5022, 0.541], ["Ga", 0.5006, 0.8326, 0.5418], ["Ga", 0.5007, 0.3351, 0.541], ["Ga", 0.6663, 0.6665, 0.541], ["Ga", 0.8335, 0.9994, 0.5409], ["Ga", 0.6661, 0.1682, 0.5391], ["Ga", 0.8329, 0.4994, 0.5416], ["Ga", 0.999, 0.8338, 0.5415], ["Ga", 0.9974, 0.3324, 0.541], ["N", 0.0, 0.5, 0.5272], ["N", 0.1667, 0.8333, 0.5272], ["N", 0.0, 0.0, 0.5272], ["N", 0.1667, 0.3333, 0.5272], ["N", 0.3333, 0.6667, 0.5272], ["N", 0.3333, 0.1667, 0.5272], ["N", 0.5, 0.5, 0.5272], ["N", 0.6667, 0.8333, 0.5272], ["N", 0.5, 0.0, 0.5272], ["N", 0.6667, 0.3333, 0.5272], ["N", 0.8333, 0.6667, 0.5272], ["N", 0.8333, 0.1667, 0.5272], ["Ga", 0.0, 0.5, 0.4857], ["Ga", 0.1667, 0.8333, 0.4857], ["Ga", 0.0, 0.0, 0.4857], ["Ga", 0.1667, 0.3333, 0.4857], ["Ga", 0.3333, 0.6667, 0.4857], ["Ga", 0.3333, 0.1667, 0.4857], ["Ga", 0.5, 0.5, 0.4857], ["Ga", 0.6667, 0.8333, 0.4857], ["Ga", 0.5, 0.0, 0.4857], ["Ga", 0.6667, 0.3333, 0.4857], ["Ga", 0.8333, 0.6667, 0.4857], ["Ga", 0.8333, 0.1667, 0.4857], ["N", 0.1667, 0.6667, 0.4721], ["N", 0.3333, 1.0, 0.4721], ["N", 0.1667, 0.1667, 0.4721], ["N", 0.3333, 0.5, 0.4721], ["N", 0.5, 0.8333, 0.4721], ["N", 0.5, 0.3333, 0.4721], ["N", 0.6667, 0.6667, 0.4721], ["N", 0.8333, 1.0, 0.4721], ["N", 0.6667, 0.1667, 0.4721], ["N", 0.8333, 0.5, 0.4721], ["N", 0.0, 0.8333, 0.4721], ["N", 1.0, 0.3333, 0.4721], ["Ga", 0.1667, 0.6667, 0.4305], ["Ga", 0.3333, 1.0, 0.4305], ["Ga", 0.1667, 0.1667, 0.4305], ["Ga", 0.3333, 0.5, 0.4305], ["Ga", 0.5, 0.8333, 0.4305], ["Ga", 0.5, 0.3333, 0.4305], ["Ga", 0.6667, 0.6667, 0.4305], ["Ga", 0.8333, 1.0, 0.4305], ["Ga", 0.6667, 0.1667, 0.4305], ["Ga", 0.8333, 0.5, 0.4305], ["Ga", 0.0, 0.8333, 0.4305], ["Ga", 1.0, 0.3333, 0.4305], ["N", 0.0, 0.5, 0.4169], ["N", 0.1667, 0.8333, 0.4169], ["N", 0.0, 0.0, 0.4169], ["N", 0.1667, 0.3333, 0.4169], ["N", 0.3333, 0.6667, 0.4169], ["N", 0.3333, 0.1667, 0.4169], ["N", 0.5, 0.5, 0.4169], ["N", 0.6667, 0.8333, 0.4169], ["N", 0.5, 0.0, 0.4169], ["N", 0.6667, 0.3333, 0.4169], ["N", 0.8333, 0.6667, 0.4169], ["N", 0.8333, 0.1667, 0.4169], ["Ga", 0.0, 0.5, 0.3753], ["Ga", 0.1667, 0.8333, 0.3753], ["Ga", 0.0, 0.0, 0.3753], ["Ga", 0.1667, 0.3333, 0.3753], ["Ga", 0.3333, 0.6667, 0.3753], ["Ga", 0.3333, 0.1667, 0.3753], ["Ga", 0.5, 0.5, 0.3753], ["Ga", 0.6667, 0.8333, 0.3753], ["Ga", 0.5, 0.0, 0.3753], ["Ga", 0.6667, 0.3333, 0.3753], ["Ga", 0.8333, 0.6667, 0.3753], ["Ga", 0.8333, 0.1667, 0.3753], ["N", 0.1667, 0.6667, 0.3617], ["N", 0.3333, 1.0, 0.3617], ["N", 0.1667, 0.1667, 0.3617], ["N", 0.3333, 0.5, 0.3617], ["N", 0.5, 0.8333, 0.3617], ["N", 0.5, 0.3333, 0.3617], ["N", 0.6667, 0.6667, 0.3617], ["N", 0.8333, 1.0, 0.3617], ["N", 0.6667, 0.1667, 0.3617], ["N", 0.8333, 0.5, 0.3617], ["N", 0.0, 0.8333, 0.3617], ["N", 1.0, 0.3333, 0.3617], ["H", 0.3333, 1.0, 0.3401], ["H", 0.1667, 0.1667, 0.3401], ["H", 0.3333, 0.5, 0.3401], ["H", 0.5, 0.8333, 0.3401], ["H", 0.6667, 0.6667, 0.3401], ["H", 0.6667, 0.1667, 0.3401], ["H", 0.8333, 0.5, 0.3401], ["H", 0.0, 0.8333, 0.3401], ["H", 1.0, 0.3333, 0.3401], ["Ga", 0.9948, 0.4945, 0.0031], ["Ga", 0.1685, 0.8309, 0.0029], ["Ga", 0.0071, 0.0018, 0.0006], ["Ga", 0.1703, 0.3359, 0.0035], ["Ga", 0.3352, 0.6683, 0.9981], ["Ga", 0.3354, 0.1675, 0.003], ["Ga", 0.499, 0.4997, 0.9978], ["Ga", 0.6774, 0.8381, 0.9973], ["Ga", 0.5028, 0.0025, 0.9997], ["Ga", 0.6684, 0.3361, 0.9985], ["Ga", 0.8417, 0.6659, 0.9955], ["Ga", 0.8358, 0.1655, 0.0026], ["N", 0.166, 0.6605, 0.0142], ["N", 0.3382, 0.0033, 0.0147], ["N", 0.1712, 0.1693, 0.015], ["N", 0.3388, 0.5031, 0.0138], ["N", 0.507, 0.8363, 0.0118], ["N", 0.5019, 0.3359, 0.0134], ["N", 0.6704, 0.6664, 0.01], ["N", 0.8399, 0.0016, 0.014], ["N", 0.6716, 0.1715, 0.0133], ["N", 0.8303, 0.4991, 0.014], ["N", 0.0016, 0.8331, 0.0134], ["N", 0.0007, 0.3296, 0.016], ["Ga", 0.1671, 0.6653, 0.0554], ["Ga", 0.3346, 0.0007, 0.0558], ["Ga", 0.1668, 0.1667, 0.056], ["Ga", 0.3353, 0.5014, 0.055], ["Ga", 0.5014, 0.8336, 0.054], ["Ga", 0.501, 0.3348, 0.055], ["Ga", 0.6677, 0.6665, 0.0533], ["Ga", 0.8339, 0.9997, 0.0554], ["Ga", 0.6672, 0.1682, 0.055], ["Ga", 0.832, 0.5003, 0.055], ["Ga", 0.999, 0.8323, 0.0548], ["Ga", 0.9998, 0.3328, 0.0565], ["N", 0.0, 0.5, 0.0688], ["N", 0.1667, 0.8333, 0.0688], ["N", 0.0, 0.0, 0.0688], ["N", 0.1667, 0.3333, 0.0688], ["N", 0.3333, 0.6667, 0.0688], ["N", 0.3333, 0.1667, 0.0688], ["N", 0.5, 0.5, 0.0688], ["N", 0.6667, 0.8333, 0.0688], ["N", 0.5, 0.0, 0.0688], ["N", 0.6667, 0.3333, 0.0688], ["N", 0.8333, 0.6667, 0.0688], ["N", 0.8333, 0.1667, 0.0688], ["Ga", 0.0, 0.5, 0.1103], ["Ga", 0.1667, 0.8333, 0.1103], ["Ga", 0.0, 0.0, 0.1103], ["Ga", 0.1667, 0.3333, 0.1103], ["Ga", 0.3333, 0.6667, 0.1103], ["Ga", 0.3333, 0.1667, 0.1103], ["Ga", 0.5, 0.5, 0.1103], ["Ga", 0.6667, 0.8333, 0.1103], ["Ga", 0.5, 0.0, 0.1103], ["Ga", 0.6667, 0.3333, 0.1103], ["Ga", 0.8333, 0.6667, 0.1103], ["Ga", 0.8333, 0.1667, 0.1103], ["N", 0.1667, 0.6667, 0.1239], ["N", 0.3333, 1.0, 0.1239], ["N", 0.1667, 0.1667, 0.1239], ["N", 0.3333, 0.5, 0.1239], ["N", 0.5, 0.8333, 0.1239], ["N", 0.5, 0.3333, 0.1239], ["N", 0.6667, 0.6667, 0.1239], ["N", 0.8333, 1.0, 0.1239], ["N", 0.6667, 0.1667, 0.1239], ["N", 0.8333, 0.5, 0.1239], ["N", 0.0, 0.8333, 0.1239], ["N", 1.0, 0.3333, 0.1239], ["Ga", 0.1667, 0.6667, 0.1655], ["Ga", 0.3333, 1.0, 0.1655], ["Ga", 0.1667, 0.1667, 0.1655], ["Ga", 0.3333, 0.5, 0.1655], ["Ga", 0.5, 0.8333, 0.1655], ["Ga", 0.5, 0.3333, 0.1655], ["Ga", 0.6667, 0.6667, 0.1655], ["Ga", 0.8333, 1.0, 0.1655], ["Ga", 0.6667, 0.1667, 0.1655], ["Ga", 0.8333, 0.5, 0.1655], ["Ga", 0.0, 0.8333, 0.1655], ["Ga", 1.0, 0.3333, 0.1655], ["N", 0.0, 0.5, 0.1791], ["N", 0.1667, 0.8333, 0.1791], ["N", 0.0, 0.0, 0.1791], ["N", 0.1667, 0.3333, 0.1791], ["N", 0.3333, 0.6667, 0.1791], ["N", 0.3333, 0.1667, 0.1791], ["N", 0.5, 0.5, 0.1791], ["N", 0.6667, 0.8333, 0.1791], ["N", 0.5, 0.0, 0.1791], ["N", 0.6667, 0.3333, 0.1791], ["N", 0.8333, 0.6667, 0.1791], ["N", 0.8333, 0.1667, 0.1791], ["Ga", 0.0, 0.5, 0.2207], ["Ga", 0.1667, 0.8333, 0.2207], ["Ga", 0.0, 0.0, 0.2207], ["Ga", 0.1667, 0.3333, 0.2207], ["Ga", 0.3333, 0.6667, 0.2207], ["Ga", 0.3333, 0.1667, 0.2207], ["Ga", 0.5, 0.5, 0.2207], ["Ga", 0.6667, 0.8333, 0.2207], ["Ga", 0.5, 0.0, 0.2207], ["Ga", 0.6667, 0.3333, 0.2207], ["Ga", 0.8333, 0.6667, 0.2207], ["Ga", 0.8333, 0.1667, 0.2207], ["N", 0.1667, 0.6667, 0.2343], ["N", 0.3333, 1.0, 0.2343], ["N", 0.1667, 0.1667, 0.2343], ["N", 0.3333, 0.5, 0.2343], ["N", 0.5, 0.8333, 0.2343], ["N", 0.5, 0.3333, 0.2343], ["N", 0.6667, 0.6667, 0.2343], ["N", 0.8333, 1.0, 0.2343], ["N", 0.6667, 0.1667, 0.2343], ["N", 0.8333, 0.5, 0.2343], ["N", 0.0, 0.8333, 0.2343], ["N", 1.0, 0.3333, 0.2343], ["H", 0.3333, 1.0, 0.2559], ["H", 0.1667, 0.1667, 0.2559], ["H", 0.3333, 0.5, 0.2559], ["H", 0.5, 0.8333, 0.2559], ["H", 0.6667, 0.6667, 0.2559], ["H", 0.6667, 0.1667, 0.2559], ["H", 0.8333, 0.5, 0.2559], ["H", 0.0, 0.8333, 0.2559], ["H", 1.0, 0.3333, 0.2559], ["Si", 0.7798, 0.7425, 0.6525], ["O", 0.6697, 0.1225, 0.7801], ["O", 0.18, 0.1915, 0.9174], ["O", 0.1259, 0.8064, 0.7516], ["Si", 0.3078, 0.0127, 0.6878], ["O", 0.5452, 0.2304, 0.749], ["O", 0.1167, 0.5868, 0.779], ["O", 0.8731, 0.1589, 0.9579], ["O", 0.5007, 0.6557, 0.8343], ["O", 0.0613, 0.2531, 0.8752], ["O", 0.2023, 0.9715, 0.9252], ["Nd", 0.7053, 0.1652, 0.6655], ["O", 0.9412, 0.6611, 0.7904], ["O", 0.9412, 0.4162, 0.9669], ["Si", 0.2358, 0.8495, 0.9349], ["O", 0.6656, 0.9827, 0.9223], ["Nd", 0.2823, 0.0755, 0.8224], ["O", 0.4679, 0.5344, 0.6336], ["Si", 0.2239, 0.7655, 0.6531], ["O", 0.2343, 0.8374, 0.9678], ["O", 0.2974, 0.0225, 0.7218], ["O", 0.8546, 0.7871, 0.8744], ["O", 0.4367, 0.6849, 0.8894], ["Nd", 0.8173, 0.0062, 0.779], ["O", 0.986, 0.1495, 0.8075], ["Si", 0.4897, 0.3273, 0.9463], ["O", 0.0008, 0.4012, 0.6952], ["O", 0.9232, 0.8445, 0.6695], ["O", 0.1694, 0.3794, 0.7757], ["O", 0.062, 0.0299, 0.9633], ["Si", 0.5006, 0.5312, 0.6668], ["O", 0.5654, 0.8849, 0.8059], ["Si", 0.8629, 0.7401, 0.8059], ["O", 0.4484, 0.4895, 0.7405], ["Si", 0.4338, 0.7274, 0.814], ["Si", 0.1709, 0.97, 0.7448], ["O", 0.2592, 0.5651, 0.7345], ["O", 0.0848, 0.6418, 0.6684], ["O", 0.7763, 0.9244, 0.7254], ["Si", 0.1893, 0.091, 0.942], ["O", 0.9835, 0.8802, 0.8237], ["O", 0.7438, 0.837, 0.632], ["O", 0.5185, 0.2749, 0.8122], ["Si", 0.8041, 0.0059, 0.9384], ["O", 0.1025, 0.8009, 0.8574], ["O", 0.6078, 0.113, 0.8336], ["Si", 0.1323, 0.2883, 0.8049], ["O", 0.3927, 0.8982, 0.9213], ["O", 0.7817, 0.7858, 0.7856], ["O", 0.3073, 0.871, 0.6793], ["Si", 0.9471, 0.0382, 0.7213], ["O", 0.3911, 0.9824, 0.7986], ["Nd", 0.0012, 0.554, 0.8339], ["O", 0.0434, 0.3917, 0.9211], ["O", 0.469, 0.299, 0.9123], ["Si", 0.7582, 0.6203, 0.866], ["O", 0.6177, 0.2884, 0.6348], ["Si", 0.4061, 0.5817, 0.7212], ["Si", 0.9691, 0.4828, 0.6683], ["Si", 0.548, 0.0254, 0.8043], ["O", 0.7782, 0.6239, 0.8311], ["O", 0.5141, 0.7481, 0.7224], ["O", 0.5458, 0.0535, 0.9629], ["O", 0.1872, 0.0367, 0.6749], ["Si", 0.0023, 0.3249, 0.9517], ["O", 0.9363, 0.5369, 0.7389], ["Si", 0.0035, 0.8705, 0.8584], ["O", 0.1431, 0.7126, 0.9162], ["O", 0.9141, 0.0375, 0.9125], ["O", 0.6742, 0.0611, 0.6239], ["O", 0.3468, 0.6531, 0.9605], ["Si", 0.4786, 0.2614, 0.6528], ["O", 0.9672, 0.1473, 0.7453], ["Si", 0.6258, 0.9049, 0.714], ["O", 0.0322, 0.0665, 0.6341], ["Si", 0.6375, 0.2769, 0.8327], ["O", 0.8849, 0.6517, 0.9594], ["O", 0.146, 0.341, 0.9647], ["O", 0.0312, 0.9569, 0.7302], ["O", 0.2245, 0.0752, 0.7714], ["O", 0.7567, 0.8819, 0.9609], ["O", 0.3862, 0.5356, 0.6879], ["Nd", 0.3009, 0.7994, 0.8753], ["O", 0.3758, 0.6373, 0.7853], ["Nd", 0.3064, 0.51, 0.9276], ["O", 0.4623, 0.1365, 0.6753], ["O", 0.1289, 0.4022, 0.8281], ["Nd", 0.426, 0.3199, 0.7693], ["O", 0.3472, 0.2089, 0.6325], ["O", 0.0788, 0.0292, 0.8708], ["O", 0.5008, 0.3862, 0.6733], ["Si", 0.1592, 0.4087, 0.8621], ["O", 0.7773, 0.2616, 0.7287], ["O", 0.5839, 0.0048, 0.7334], ["Si", 0.6356, 0.1574, 0.7474], ["O", 0.3122, 0.7337, 0.8311], ["O", 0.798, 0.3757, 0.8248], ["Nd", 0.9166, 0.538, 0.9249], ["Si", 0.03, 0.6521, 0.763], ["O", 0.3409, 0.1859, 0.9603], ["O", 0.5836, 0.1518, 0.909], ["Si", 0.8843, 0.4126, 0.7156], ["Si", 0.0539, 0.127, 0.8935], ["O", 0.6038, 0.3086, 0.8651], ["O", 0.6543, 0.6591, 0.6753], ["O", 0.1309, 0.5321, 0.8717], ["O", 0.5981, 0.571, 0.8751], ["O", 0.3701, 0.0717, 0.872], ["Si", 0.0344, 0.0092, 0.6654], ["O", 0.8195, 0.444, 0.686], ["O", 0.8379, 0.546, 0.8793], ["O", 0.6307, 0.3437, 0.9596], ["O", 0.2659, 0.2698, 0.8111], ["O", 0.8052, 0.6331, 0.6339], ["Si", 0.2319, 0.5418, 0.768], ["Si", 0.5491, 0.0238, 0.9301], ["O", 0.6406, 0.9599, 0.6825], ["O", 0.1726, 0.8479, 0.6328], ["O", 0.3199, 0.4434, 0.8689], ["O", 0.4662, 0.4558, 0.9569], ["Si", 0.4974, 0.2013, 0.8884], ["Si", 0.4691, 0.5958, 0.8664], ["O", 0.311, 0.7064, 0.6364], ["O", 0.9859, 0.0898, 0.6885], ["O", 0.9398, 0.4113, 0.6372]]}, "definitions": "The barrier for holes is the channel's valence edge less the insulator's, and that for electrons is the insulator's conduction edge less the channel's. By our own rule, the glass's valence edge passes over one filled level for every 20 anions, which in oxides usually puts it 0.2 to 0.7 eV under the highest, and with nitrogen can put it further. Its conduction edge passes over up to as many empty levels that are spread over fewer than ten atoms.", "run_times": ["r²SCAN and HSE06 on the channel's crystal in our DFT code (4 atoms): 11 s on 16 vCPUs (Intel Xeon).", "melt, quench and vibrations of the glass with PET-MAD, 6 runs (116 atoms): 2,160 to 2,812 s each on 4 vCPUs (AMD EPYC).", "r²SCAN relaxation of the glass in our DFT code, 6 runs (116 atoms): 204 to 504 s each on 16 vCPUs (AMD EPYC, Intel Xeon).", "levels of the glass in our DFT code, once with HSE06 and twice with dielectric-dependent PBE0, 6 runs (116 atoms): 212 to 333 s each on 16 vCPUs (AMD EPYC).", "melt and quench of the insulator on the channel with PET-MAD, 10 runs (293 atoms): 1,162 to 1,836 s each on 16 vCPUs (AMD EPYC).", "r²SCAN relaxation of the stack in our DFT code, 10 runs (383 atoms): 676 to 1,951 s each on 16 vCPUs (Intel Xeon)."]}